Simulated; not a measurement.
{"material": "amorphous La₂Si₂O₇", "defect": "C in place of Si", "method": "These results are calculated by density functional theory, in the hybrid HSE06 unless a key names another functional. The film is modelled by 6 periodic cells, with no surface, which were chosen from 8 for a low energy, a wide gap and few dangling bonds. First the learned potential PET-MAD-S 1.6 quenched them from the melt at about 70 K/ps, with springs to keep hot anions from pairing. r²SCAN then aged each by keeping whichever of over 100 local disturbances lowered it, and r²SCAN+rVV10 relaxed it to zero stress. Plain r²SCAN then relaxed its atoms once more. Each site is a random Si atom of a cell. The film only relaxes about the defect, and isn't melted or annealed with it, so an impurity that was there during growth may be bonded otherwise. Our plane-wave PAW DFT code relaxed each charge at fixed volume and spin, first in r²SCAN (500 eV) from distorted starts and from the neighbouring charges' structures, and then in HSE06 (450 eV) from the best of those, at Γ. Spin–orbit coupling and zero-point motion are left out. Charged cells have Kumagai and Oba's correction, and vertical levels that of Gake et al., both in our own code, with the film's dielectric constants from perturbation theory in r²SCAN, at Γ in one to three of its cells.", "known_error": "In our tests, mostly on vacancies, H and main-group guests in oxides and nitrides, a site's thermodynamic level in HSE06 moved by 0.05 eV in VASP at the same structures (root mean square), by 0.2 in a cell four times as large, and by 0.2 with 60% more starts, which moved a mean of six sites by 0.1. Most hardly moved, and a few by 1 eV or more. Those starts moved HSE06's vertical levels by 0.4 eV, and formation energies in both HSE06 and r²SCAN by 0.2, apart from two sites in Si₃N₄. Where we compared them, HSE06's gaps of such cells lay from about 1.5 eV under measured ones (SiO₂ and AlN) to about 1 over (Nb₂O₅), so whether a level near an edge is in a real film's gap isn't settled.", "check_against_measurements": "In HSE06, eleven vertical levels in amorphous oxides were 0.9 eV from measured absorption, photoemission and detrapping energies (root mean square), which misses our bar of 0.6, though an absorption also has the attraction that these leave out. The error in a change was 1.2 eV, against 2.1 for predicting none. HSE06's thermodynamic levels in two silicate glasses failed against redox potentials in melts: under 80% of pairs were in order, and changes were worse than predicting none. A melt compensates each charge and these cells don't, and the errors follow the defect's charge, by about 1 eV for each unit.", "definitions": "A level is the Fermi level at which two relaxed charges are equal in energy, whatever barrier lies between them. A vertical level keeps the atoms of its first charge, and has no attraction between electron and hole. Each method's edges are its own highest filled and lowest empty levels of the same cell with nothing added. They can be tail states, and they and the film's own traps can lie on the miscoordinated atoms that a fast quench leaves. U is the level at which a charge gains an electron less that at which it loses one. It is given only at sites where every carrier is on or beside the defect, and the spin on the C changes in both steps with no bond between anions made or broken, so its mean needn't be the difference of the mean levels. A carrier counts as spread if under about half of it lies in a sphere of 15 atoms' volume. So small a cell can't hold a shallow, hydrogen-like state. A state with no unpaired electron is spin-restricted. Each method has its own state of each charge, which is the lowest that it found, except that one with a spread carrier has to be 0.7 eV lower to count, and one with a carrier trapped elsewhere 0.5 eV. Charges that weren't tried can be lower, as the film itself can trap further carriers. A bond is any contact within 0.45 Å of the covalent radii's sum that no third atom bridges at over 80°. Formation energies have the Fermi level at the method's own valence edge, and exchange atoms with graphite and Si. They leave out what the glass itself gained, where undoing the defect shows a gain. If the C held all the change, its formal valence would be the charge plus 4.", "charges_tried": ["+1", "0", "−1", "−2"], "sites": 6, "levels": [{"charges": "+1/0", "above_valence_edge_in_hse06_ev": {"mean": 0.95, "standard_deviation": 0.37, "sites": 6}, "below_conduction_edge_in_hse06_ev": {"mean": 4.88, "standard_deviation": 0.52, "sites": 6}, "above_valence_edge_by_site_in_hse06_ev": [0.74, 0.61, 0.59, 1.19, 1.03, 1.53], "above_valence_edge_where_all_carriers_are_on_or_beside_the_defect_in_hse06_ev": {"mean": 0.6, "standard_deviation": 0.02, "sites": 2}, "above_valence_edge_in_r2scan_ev": {"mean": 0.33, "standard_deviation": 0.31, "sites": 6}, "notes_on_hse06": ["At 4 of the 6 sites a carrier lies mainly on the film's atoms beyond the defect's first neighbours at charge +1, in a trap that the film has anyway or that the defect made.", "At 2 of the 6 sites the spin changes on the atoms beside the C, and hardly on the C itself."]}, {"charges": "0/−1", "above_valence_edge_in_hse06_ev": {"mean": 5.0, "standard_deviation": 0.54, "sites": 6}, "below_conduction_edge_in_hse06_ev": {"mean": 0.84, "standard_deviation": 0.51, "sites": 6}, "above_valence_edge_by_site_in_hse06_ev": [4.98, 5.68, 4.74, 4.57, 4.41, 5.62], "above_valence_edge_in_r2scan_ev": {"mean": 4.06, "standard_deviation": 0.48, "sites": 6}}, {"charges": "−1/−2", "above_valence_edge_in_hse06_ev": {"mean": 3.14, "standard_deviation": 0.43, "sites": 6}, "below_conduction_edge_in_hse06_ev": {"mean": 2.7, "standard_deviation": 0.45, "sites": 6}, "above_valence_edge_by_site_in_hse06_ev": [3.44, 3.69, 2.41, 3.16, 3.06, 3.06], "above_valence_edge_in_r2scan_ev": {"mean": 2.39, "standard_deviation": 0.38, "sites": 6}}, {"charges": "0/−2", "above_valence_edge_in_hse06_ev": {"mean": 4.07, "standard_deviation": 0.42, "sites": 6}, "below_conduction_edge_in_hse06_ev": {"mean": 1.77, "standard_deviation": 0.41, "sites": 6}, "above_valence_edge_by_site_in_hse06_ev": [4.21, 4.68, 3.58, 3.86, 3.73, 4.34], "above_valence_edge_in_r2scan_ev": {"mean": 3.22, "standard_deviation": 0.35, "sites": 6}}], "vertical_levels": [{"from_charge": "+1", "to_charge": "0", "above_valence_edge_in_hse06_ev": {"mean": 2.63, "standard_deviation": 0.45, "sites": 2}, "below_conduction_edge_in_hse06_ev": {"mean": 3.29, "standard_deviation": 0.42, "sites": 2}, "above_valence_edge_by_site_in_hse06_ev": [null, 2.31, 2.95, null, null, null], "notes_on_hse06": ["At 4 of the 6 sites there is no value, as a carrier lay away from the defect, the orbital nearest the gap wasn't the defect's, the changed state wasn't found on it, or a calculation failed. The mean leaves such sites out."]}, {"from_charge": "−1", "to_charge": "0", "above_valence_edge_in_hse06_ev": {"mean": 1.72, "standard_deviation": 1.2, "sites": 6}, "below_conduction_edge_in_hse06_ev": {"mean": 4.11, "standard_deviation": 1.07, "sites": 6}, "above_valence_edge_by_site_in_hse06_ev": [2.06, 3.16, 2.01, 0.55, 0.01, 2.52]}, {"from_charge": "−1", "to_charge": "−2", "above_valence_edge_in_hse06_ev": {"mean": 5.8, "standard_deviation": 0.47, "sites": 5}, "below_conduction_edge_in_hse06_ev": {"mean": 0.02, "standard_deviation": 0.35, "sites": 5}, "above_valence_edge_by_site_in_hse06_ev": [5.91, null, 6.35, 5.62, 5.11, 6.04], "notes_on_hse06": ["At 1 of the 6 sites there is no value, as a carrier lay away from the defect, the orbital nearest the gap wasn't the defect's, the changed state wasn't found on it, or a calculation failed. The mean leaves such sites out.", "At 2 of the 6 sites it lies within the conduction band."]}, {"from_charge": "−2", "to_charge": "−1", "above_valence_edge_in_hse06_ev": {"mean": 1.02, "standard_deviation": 0.28, "sites": 6}, "below_conduction_edge_in_hse06_ev": {"mean": 4.82, "standard_deviation": 0.44, "sites": 6}, "above_valence_edge_by_site_in_hse06_ev": [0.8, 1.31, 0.61, 1.17, 1.25, 0.96]}], "u_by_charge_in_hse06_ev": {"−1": {"mean": -1.86, "standard_deviation": 0.51, "sites": 6}}, "states_in_hse06": [{"charge": "+1", "sites_by_where_its_carriers_lie": {"some trapped elsewhere in the film": 4, "on or beside the defect": 2}, "sites_where_it_is_the_lowest_of_the_charges_tried_somewhere_in_the_gap": 6, "sites_by_unpaired_electrons": {"1": 6}, "sites_by_element_with_most_spin": {"O": 6}, "the_guests_spin_and_bonds_are_of": "the 2 of these sites with no carrier elsewhere", "spin_on_the_added_C_where_the_state_has_unpaired_electrons": {"mean": 0.0, "standard_deviation": 0.0, "sites": 2}, "bonds_of_the_added_C": {"O": {"mean_number": 3.0, "mean_length_angstrom": 1.28}}, "formation_energy_in_r2scan_ev": {"mean": 4.66, "standard_deviation": 0.36, "sites": 6}}, {"charge": "0", "sites_where_it_is_the_lowest_of_the_charges_tried_somewhere_in_the_gap": 6, "sites_by_unpaired_electrons": {"0": 6}, "bonds_of_the_added_C": {"O": {"mean_number": 3.0, "mean_length_angstrom": 1.28}}, "formation_energy_in_r2scan_ev": {"mean": 4.99, "standard_deviation": 0.38, "sites": 6}}, {"charge": "−1", "sites_by_where_its_carriers_lie": {"on or beside the defect": 6}, "sites_where_it_is_the_lowest_of_the_charges_tried_somewhere_in_the_gap": 0, "sites_by_unpaired_electrons": {"1": 6}, "sites_by_element_with_most_spin": {"C": 6}, "spin_on_the_added_C_where_the_state_has_unpaired_electrons": {"mean": 0.56, "standard_deviation": 0.07, "sites": 6}, "bonds_of_the_added_C": {"O": {"mean_number": 2.7, "mean_length_angstrom": 1.32}}, "formation_energy_in_r2scan_ev": {"mean": 9.04, "standard_deviation": 0.68, "sites": 6}}, {"charge": "−2", "sites_by_where_its_carriers_lie": {"on or beside the defect": 6}, "sites_where_it_is_the_lowest_of_the_charges_tried_somewhere_in_the_gap": 6, "sites_by_unpaired_electrons": {"0": 6}, "bonds_of_the_added_C": {"O": {"mean_number": 2.2, "mean_length_angstrom": 1.32}, "La": {"mean_number": 1.0, "mean_length_angstrom": 2.73}, "Si": {"mean_number": 0.2, "mean_length_angstrom": 1.93}}, "formation_energy_in_r2scan_ev": {"mean": 11.43, "standard_deviation": 0.77, "sites": 6}}], "film": {"cells": 6, "atoms_in_a_cell": {"La": 20, "O": 70, "Si": 20}, "atoms_of_all_its_cells_by_number_of_bonds_in_r2scan": {"La": {"6": 12, "7": 42, "8": 59, "9": 7}, "O": {"2": 26, "3": 247, "4": 147}, "Si": {"4": 120}}, "density_in_r2scan_rvv10_g_per_cm3": 4.7, "static_dielectric_constant_in_r2scan": 13.55, "electronic_dielectric_constant_in_r2scan": 3.26, "gap_in_hse06_ev": 5.83, "gap_in_r2scan_ev": 4.61, "cells_found_to_trap_one_hole_stably_with_nothing_added_in_hse06": "6 of 6", "level_of_that_hole_above_valence_edge_in_hse06_ev": {"mean": 1.02, "standard_deviation": 0.19, "sites": 6}, "cells_found_to_trap_one_electron_stably_with_nothing_added_in_hse06": "6 of 6", "level_of_that_electron_above_valence_edge_in_hse06_ev": {"mean": 5.15, "standard_deviation": 0.28, "sites": 6}}, "run_times": ["a batch of r²SCAN relaxations in our DFT code, 162 runs (110 atoms): 13 to 1,205 s each on 16 vCPUs (AMD EPYC, Intel Xeon).", "a batch of HSE06 relaxations in our DFT code, 43 runs (110 atoms): 52 to 1,275 s each on 16 vCPUs (AMD EPYC).", "a batch of HSE06 single points in our DFT code, 6 runs (110 atoms): 161 to 273 s each on 16 vCPUs (AMD EPYC)."]}